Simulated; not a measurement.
{"formula": "Mn2F7", "space_group": "C2/m", "property": "magnetic ordering temperature, exchange couplings and magnons", "method": {"name": "r²SCAN+U (U = 1.7 eV on Mn) fit to collinear orders' energies, with a classical Monte Carlo", "program": "The DFT code and UppASD 6.0.2", "known_error": "On oxides and fluorides with a U it was mostly too low, and came within a quarter of the measured ordering temperature for 7 of 9 in our first test but only 1 of 11 in a second, where it gave 0.1 to 2 times the measured one, and it was far too high for a ferromagnetic iodide."}, "notes": ["The couplings are from the energies of collinear orders, with the relaxed crystal held. 24 runs were made, in cells of up to 36 atoms. The k-meshes have 36 to 80 points.", "The Curie–Weiss temperature is much rougher than an ordering temperature, and can have the wrong sign where couplings compete.", "A coupling's neighbours are the number of such pairs that an atom of its first site has, on average.", "With a U the couplings and magnons may still be too strong. Classical spins order too low, which can hide that in the temperature.", "An element's sites are numbered as they come in the structure.", "The remaining notes are on the crystal's structure and ground state.", "In our tests on five chlorides and bromides, the gap in r²SCAN with a U was up to 1.5 eV too narrow. We have tested no fluoride, whose gap may be several eV too narrow.", "r²SCAN+U can choose the wrong magnetic order, or give one to a crystal that really has none.", "With a U, an order of the d orbitals can distort a crystal far more than it really does."], "caution": "Some of these results are doubtful; see the notes after them.", "values": {"curie_temperature_K": 47, "mean_field_temperature_K": 83, "curie_weiss_temperature_K": 82, "model_keeps_the_order": true, "magnon_bandwidth_meV": 22, "spin_wave_stiffness_meV_Å2": 17, "exchange_stiffness_pJ_per_m": 0.41, "mean_spins_with_what_they_induce_μB": {"Mn3": 3.0, "Mn2": 4.0, "Mn1": 4.0}, "chief_couplings": [{"pair": "Mn3–Mn1", "distance_Å": 3.52, "neighbours": 2, "J_meV": 2.05}, {"pair": "Mn3–Mn1", "distance_Å": 6.29, "neighbours": 2, "J_meV": 0.14}, {"pair": "Mn3–Mn2", "distance_Å": 3.58, "neighbours": 2, "J_meV": 4.72}, {"pair": "Mn2–Mn1", "distance_Å": 3.64, "neighbours": 2, "J_meV": 6.43}, {"pair": "Mn3–Mn3", "distance_Å": 4.89, "neighbours": 2, "J_meV": -0.26}, {"pair": "Mn3–Mn3", "distance_Å": 5.22, "neighbours": 2, "J_meV": -0.14}, {"pair": "Mn3–Mn3", "distance_Å": 6.3, "neighbours": 2, "J_meV": -0.38}, {"pair": "Mn3–Mn3", "distance_Å": 7.05, "neighbours": 2, "J_meV": 0.76}, {"pair": "Mn3–Mn3", "distance_Å": 7.05, "neighbours": 2, "J_meV": -0.55}]}, "structure": {"cell": {"a": 9.469, "b": 10.442, "c": 6.3, "beta": 129.83}, "sites": [["Mn", "2a", 0, 0, 0], ["Mn", "2d", 0, 0.5, 0.5], ["Mn", "4e", 0.25, 0.25, 0], ["F", "4i", 0.2648, 0, 0.3697], ["F", "8j", 0.0676, 0.1243, 0.8645], ["F", "8j", 0.0705, 0.371, 0.786], ["F", "8j", 0.2496, 0.2177, 0.7275]], "relaxed_in": "r²SCAN+U (U = 1.7 eV on Mn)", "starting_structure": "a guess, made by putting other elements into another crystal's structure, and relaxing or resizing it with learned potentials"}, "ground_state": {"method": "r²SCAN+U", "program": "dft", "energy_above_hull_meV_per_atom": 30, "magnetic_order": "ferromagnetic"}, "notes_on_the_results": {"notes": ["They are fitted to E = −Σ J e·e over pairs of unit vectors, so a positive J favours parallel spins. There are 16 couplings, out to 7.0 Å, which take in those of longer bonds. Of the couplings, 7 are too small to tell from none, and taken as none. The fit has no separate term for 2 bonds within that reach, the shortest at 7.05 Å, so their couplings are either missing or taken in by others. The fit misses the energies by 0.09 meV per spin, where those energies span 16 meV per spin. With only 7 of the couplings it misses by 0.16, so the others may be standing in for something else, and the results are rough.", "All of one atom's couplings add up to: Mn3 +12.7, Mn2 +31.7, Mn1 +21.6 meV.", "In the model this order is stable against every small turn, so no spiral, canting or other order lies lower.", "The magnons are from linear spin-wave theory without anisotropy. Their stiffness is the geometric mean of three principal values that run from 4.9 to 40 meV Å².", "With the same couplings, quantum spins that all had one S would have mean-field and Curie–Weiss temperatures (S + 1)/S times as large as these classical ones. But the model's moments differ in size, and if the real spins do too, no such factor holds.", "The remaining notes are on the crystal's structure and ground state.", "The crystal's relaxation began in space group Imma with 18 atoms in the primitive cell, and didn't keep that symmetry.", "Another structure of this formula, one from the Materials Project in space group P2_1, lies 9 meV per atom below the crystal."]}, "run_times": {"this_property": ["r²SCAN+U single point, 24 runs (spin-polarised): from 7 s (18 atoms, 80 k-points) to 81 s (36 atoms, 40 k-points) on 16 vCPUs, summing to 17 min.", "UppASD, classical Heisenberg Monte Carlo temperature scan with the model's ground state and spin waves (4 spins and 24 couplings per cell, supercells of some thousands of spins): 15 s on 16 vCPUs (Intel Xeon).", "Together these used 4.6 vCPU-hours."]}}